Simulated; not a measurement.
{"formula": "C20H44N4NiO4P2S4", "space_group": "P-1", "property": "band gap", "method": {"name": "HSE06, without phonons or spin–orbit coupling, but for the values that name the coupling", "program": "dft", "known_error": ""}, "notes": ["If this gap lies between the filled and the empty d levels of Ni, HSE06 may overstate it, since in pyrite it sets such levels over 1 eV farther apart than GW does (Zhang and Jiang, 2021, Front. Chem. 9, 747972).", "Coordinates of k are in the reciprocal axes of the conventional cell."], "structure": {"cell": {"a": 8.687, "b": 9.733, "c": 10.419, "alpha": 102.92, "beta": 107.66, "gamma": 102.82}, "sites": [["N", "2i", 0.2023, 0.007, 0.1425], ["N", "2i", 0.2526, 0.8008, 0.2166], ["H", "2i", 0.0161, 0.8801, 0.5382], ["H", "2i", 0.0372, 0.3614, 0.7732], ["H", "2i", 0.0245, 0.0193, 0.3182], ["H", "2i", 0.0464, 0.825, 0.6926], ["H", "2i", 0.0326, 0.4855, 0.2523], ["H", "2i", 0.1338, 0.6617, 0.385], ["H", "2i", 0.1385, 0.5837, 0.0855], ["H", "2i", 0.1423, 0.4316, 0.4773], ["H", "2i", 0.2005, 0.3721, 0.6286], ["H", "2i", 0.2638, 0.6937, 0.9416], ["H", "2i", 0.2638, 0.6386, 0.768], ["H", "2i", 0.2994, 0.1827, 0.5066], ["H", "2i", 0.2692, 0.0747, 0.899], ["H", "2i", 0.3231, 0.4795, 0.2439], ["H", "2i", 0.3602, 0.87, 0.2995], ["H", "2i", 0.3596, 0.4601, 0.5741], ["H", "2i", 0.3722, 0.5663, 0.8976], ["H", "2i", 0.3437, 0.2609, 0.9037], ["H", "2i", 0.4206, 0.6565, 0.3731], ["H", "2i", 0.4477, 0.6249, 0.2075], ["H", "2i", 0.4485, 0.1323, 0.8536], ["H", "2i", 0.465, 0.8888, 0.9011], ["Ni", "1a", 0, 0, 0], ["C", "2i", 0.0337, 0.13, 0.3786], ["C", "2i", 0.0742, 0.605, 0.2708], ["C", "2i", 0.1643, 0.8625, 0.1328], ["C", "2i", 0.2006, 0.6417, 0.1997], ["C", "2i", 0.2152, 0.2331, 0.4452], ["C", "2i", 0.231, 0.3837, 0.5367], ["C", "2i", 0.3401, 0.6648, 0.88], ["C", "2i", 0.358, 0.5981, 0.2593], ["C", "2i", 0.3833, 0.1663, 0.9239], ["C", "2i", 0.5004, 0.2075, 0.0767], ["P", "2i", 0.3591, 0.1544, 0.2586], ["O", "2i", 0.2769, 0.2603, 0.3343], ["O", "2i", 0.4091, 0.2533, 0.1676], ["S", "2i", 0.025, 0.2324, 0.0086], ["S", "2i", 0.4539, 0.8894, 0.6167]], "relaxed_in": "r²SCAN+rVV10", "starting_structure": "a measured one from the Crystallography Open Database"}, "values": {"band_gap_eV": 3.85, "gap_type": "direct", "valence_top_at": "zone-boundary point k = (0, 0, 0.5)", "conduction_bottom_at": "zone-boundary point k = (0, 0, 0.5)", "least_direct_gap_eV": 3.85, "band_gap_with_spin_orbit_eV": 3.83}, "ground_state": {"method": "r²SCAN+rVV10", "program": "dft", "energy_above_hull_meV_per_atom": 119, "band_gap_eV": 1.86, "magnetic_order": "none"}, "notes_on_the_results": {"notes": ["The gap with spin–orbit coupling is HSE06's, less the 0.02 eV that the coupling takes from the gap in r²SCAN on this structure.", "The remaining notes are on the crystal's structure and ground state.", "Its volume ends 6% smaller than in the measured structure from which it began. The calculation leaves out thermal and zero-point expansion."]}, "run_times": {"this_property": ["HSE06 single point with band energies (79 atoms, 12 k-points, bands at 4 k-points): 71 s on 32 vCPUs (Intel Xeon).", "r²SCAN single point, 2 runs (79 atoms): 13 s (12 k-points) and 2.1 min (64 k-points) on 16 vCPUs (Intel Xeon).", "r²SCAN single point with band energies, 2 runs (79 atoms, 12 k-points): 19 s (bands at 15 k-points) and 55 s (bands at 68 k-points) on 16 vCPUs (Intel Xeon).", "r²SCAN+SOC single point with band energies (79 atoms, 12 k-points, with a search for the band edges over many further k-points): 48 s on 16 vCPUs (Intel Xeon).", "Together these used 1.8 vCPU-hours.", "Of these, the runs added for a study of the band edges with spin–orbit coupling (methods run: r²SCAN, r²SCAN+SOC) used 70 vCPU-minutes.", "A calculation may also rest on runs that weren't added for it."]}}